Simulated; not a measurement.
{"formula": "Na2MnF5", "space_group": "P2_1/c", "property": "band gap and magnetic moments under pressure", "method": {"name": "r²SCAN+U (U = 1.7 eV on Mn), from cells of slightly less and more volume with the shape and atoms relaxed, at 0 K", "program": "dft", "known_error": "In our tests of r²SCAN on nine mostly stiff crystals without moments, the gap's dE/d ln V was on average 1.0 eV from the measured one and its dE/dP 7 meV per GPa, though a soft crystal's error per GPa can be many times that, and those tests say nothing of a magnet's slopes."}, "notes": ["The remaining notes are on the crystal's structure and ground state.", "In our tests on five chlorides and bromides, the gap in r²SCAN with a U was up to 1.5 eV too narrow. We have tested no fluoride, whose gap may be several eV too narrow.", "r²SCAN+U can choose the wrong magnetic order, or give one to a crystal that really has none."], "structure": {"cell": {"a": 7.704, "b": 5.21, "c": 10.801, "beta": 108.87}, "sites": [["Na", "4e", 0.1503, 0.0145, 0.3698], ["Na", "4e", 0.3443, 0.5637, 0.182], ["Mn", "2a", 0, 0, 0], ["Mn", "2b", 0.5, 0, 0], ["F", "4e", 0.0504, 0.6501, 0.6675], ["F", "4e", 0.11, 0.1973, 0.5728], ["F", "4e", 0.2503, 0.6709, 0.5027], ["F", "4e", 0.3787, 0.2147, 0.8615], ["F", "4e", 0.4957, 0.749, 0.8767]], "relaxed_in": "r²SCAN+U (U = 1.7 eV on Mn)", "starting_structure": "a calculated one from the Materials Project"}, "values": {"gap_slope_with_pressure_meV_per_GPa": -30.7, "gap_slope_with_log_volume_eV": 1.33, "least_direct_gap_slope_with_log_volume_eV": 1.3, "log_moment_slope_with_log_volume": 0.07, "hydrostatic_bulk_modulus_GPa": 43.3}, "ground_state": {"method": "r²SCAN+U", "program": "dft", "energy_above_hull_meV_per_atom": 0, "band_gap_eV": 2.23, "magnetic_order": "antiferromagnetic"}, "notes_on_the_results": {"notes": ["With 2% less and more volume (steps of 0.02 in ln V), and the shape and atoms relaxed, in the same magnetic order, the pressure changes by +0.91 and −0.82 GPa, which is a bulk modulus of 43.3 GPa. Each 1% of volume changes a by 0.28%, b by 0.38% and c by 0.25%, and the angles too.", "The r²SCAN+U gap changes by −23 meV when squeezed and by +30 meV when stretched, so dE/d ln V is 1.33 eV and dE/dP is −30.7 meV per GPa.", "The least direct gap changes by −22 meV when squeezed and by +30 meV when stretched, so its dE/d ln V is 1.30 eV and its dE/dP is −29.9 meV per GPa.", "The integral of the spin density's size, which is 0.51 μB per atom, changes by −0.14% when squeezed and by +0.14% when stretched, so d ln m/d ln V is 0.07."]}, "run_times": {"this_property": ["r²SCAN+U relaxation in a fixed cell, 9 runs (32 atoms, 96 k-points, spin-polarised): from 59 s (2 steps) to 2.0 min (6 steps) on 16 vCPUs (AMD EPYC), summing to 14 min.", "r²SCAN+U single point with band energies, 3 runs (32 atoms, 96 k-points, spin-polarised): from 57 s (bands at 77 k-points) to 64 s (bands at 80 k-points) on 16 vCPUs (AMD EPYC), summing to 3.0 min.", "Together these used 4.5 vCPU-hours."]}}